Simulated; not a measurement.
{"formula": "Tl2Np2PuS6", "space_group": "C2/m", "property": "plasma frequency and Fermi velocity", "method": {"name": "r²SCAN+rVV10", "program": "The DFT code and BoltzTraP2 26.3.1", "known_error": "In our tests on 28 metals, its plasma frequencies missed the measured ones by 13% in the median and were mostly too high, most of all in the magnets Fe and FeSn, at 1.7 and 2.6 times the measured."}, "notes": ["BoltzTraP2 interpolated the bands from 739 irreducible k-points. The sums over the Fermi surface are at 300 K, without spin–orbit coupling. The plasma frequency is Drude's, unscreened. All electrons are taken to have one mean free path λ, which isn't calculated. Correlations that make electrons heavier are left out.", "In reality an actinide's 5f bands are much changed by spin–orbit coupling and by correlation, which are left out, so these figures are only a rough guide wherever those bands reach the Fermi level.", "These are the figures of the magnetic order that is given, and can change much with that order.", "The remaining notes are on the crystal's structure and ground state.", "A partly filled 5f shell has several states in r²SCAN, and a calculation can end in one that is up to 0.1 eV per atom above the lowest, with another gap and another ranking of the magnetic orders.", "The ground state's moments on neptunium and plutonium are the spins alone, without the orbital moments that spin–orbit coupling brings. The real moments on neptunium and plutonium, and their order, may be quite different, or they may vanish.", "r²SCAN+rVV10 can give a metal moments that are too large, or that the real one lacks, and can choose the wrong order."], "caution": "Some of these results are doubtful; see the notes after them.", "values": {"plasma_frequency_eV": 0.74, "rms_fermi_velocity_1e5_m_per_s": 1.6, "resistivity_times_mean_free_path_1e-16_ohm_m2": 156, "lowest_plasma_frequency_eV": 0.02, "highest_plasma_frequency_eV": 0.97, "resistivity_times_mean_free_path_along_best_axis_1e-16_ohm_m2": 93.3, "resistivity_times_mean_free_path_along_worst_axis_1e-16_ohm_m2": null}, "structure": {"cell": {"a": 7.035, "b": 12.184, "c": 7.742, "beta": 107.62}, "sites": [["Tl", "4g", 0, 0.1677, 0], ["Np", "4h", 0, 0.3341, 0.5], ["Pu", "2c", 0, 0, 0.5], ["S", "4i", 0.2628, 0, 0.3017], ["S", "8j", 0.2309, 0.1665, 0.6973]], "relaxed_in": "r²SCAN+rVV10", "starting_structure": "a calculated one from the Alexandria database"}, "ground_state": {"method": "r²SCAN+rVV10", "program": "dft", "energy_above_hull_meV_per_atom": 59, "magnetic_order": "antiferromagnetic"}, "notes_on_the_results": {"notes": ["The plasma frequency is 0.97 eV along a, 0.83 along b and 0.02 normal to the ab plane, with a root mean square of 0.74. On their own k-mesh, these sums have 0.23 states per eV and atom at the Fermi level.", "The resistivity times λ is 93.3 × 10⁻¹⁶ Ω m² along a, 118 along b and over 100000 normal to the ab plane, with a harmonic mean of 156. A product of over 999 isn't given as a value, since it is only rough, and the k-mesh's noise can make it far too low.", "A plasma frequency under 0.2 eV may be mostly the k-mesh's noise.", "The remaining notes are on the crystal's structure and ground state.", "In its magnetic order, a distortion shifts atoms by up to 0.01 Å, which is averaged out in the structure that is given.", "r²SCAN puts the filled 5f levels of neptunium and plutonium too high and the empty ones too low, which can close a gap.", "Spin–orbit coupling takes the ground state's density of states at the Fermi level from 0.24 to 0.49 per eV per atom."]}, "run_times": {"this_property": ["r²SCAN+rVV10 single point with band energies, 8 runs (22 atoms, 147 k-points, spin-polarised): from 6.6 min (bands at 280 k-points) to 19 min (bands at 44 k-points) on 32 vCPUs, summing to 1.8 h.", "BoltzTraP2, band interpolation and Boltzmann transport, 4 runs (22 atoms): from 3 s (11 bands, 44 irreducible k-points) to 5 s (13 bands, 739 irreducible k-points) on 4 vCPUs, summing to 14 s.", "Together these used 58 vCPU-hours."]}}